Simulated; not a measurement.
{"formula": "Ba2NbF8", "space_group": "Cm", "property": "band gap and magnetic moments under pressure", "method": {"name": "r²SCAN, from cells of slightly less and more volume with the shape and atoms relaxed, at 0 K", "program": "dft", "known_error": "In our tests of r²SCAN on nine mostly stiff crystals without moments, the gap's dE/d ln V was on average 1.0 eV from the measured one and its dE/dP 7 meV per GPa, though a soft crystal's error per GPa can be many times that, and those tests say nothing of a magnet's slopes."}, "notes": ["The remaining notes are on the crystal's structure and ground state.", "r²SCAN can choose the wrong magnetic order, or give one to a crystal that really has none."], "caution": "Some of these results are doubtful; see the notes after them.", "values": {"gap_slope_with_pressure_meV_per_GPa": -2.7, "gap_slope_with_log_volume_eV": 0.14, "least_direct_gap_slope_with_log_volume_eV": 0.18, "log_moment_slope_with_log_volume": 0.0, "hydrostatic_bulk_modulus_GPa": 51.4}, "structure": {"cell": {"a": 6.383, "b": 15.498, "c": 4.175, "beta": 124.74}, "sites": [["Ba", "4b", 0, 0.165, 0], ["Nb", "2a", 0.4882, 0, 0.0514], ["F", "2a", 0.1749, 0, 0.0623], ["F", "2a", 0.6073, 0, 0.6645], ["F", "4b", 0.2689, 0.4139, 0.3122], ["F", "4b", 0.2888, 0.1034, 0.7391], ["F", "4b", 0.5002, 0.2312, 0.4941]], "relaxed_in": "r²SCAN", "starting_structure": "a calculated one from the Alexandria database"}, "ground_state": {"method": "r²SCAN", "program": "dft", "energy_above_hull_meV_per_atom": 55, "band_gap_eV": 0.75, "magnetic_order": "antiferromagnetic"}, "notes_on_the_results": {"notes": ["With 2% less and more volume (steps of 0.02 in ln V), and the shape and atoms relaxed, in the same magnetic order, the pressure changes by +1.07 and −0.99 GPa, which is a bulk modulus of 51.4 GPa. Each 1% of volume changes a by 0.15%, b by 0.74% and c by 0.07%, and the angles too.", "The r²SCAN gap changes by −3 meV when squeezed and by +3 meV when stretched, so dE/d ln V is 0.14 eV and dE/dP is −2.7 meV per GPa.", "The least direct gap changes by −4 meV when squeezed and by +3 meV when stretched, so its dE/d ln V is 0.18 eV and its dE/dP is −3.5 meV per GPa.", "The integral of the spin density's size, which is 0.09 μB per atom, changes by 0.00% when squeezed and by 0.00% when stretched, so d ln m/d ln V is 0.00.", "A slope of under 1 eV in the volume is within the method's error, so even its sign is unsure.", "The remaining notes are on the crystal's structure and ground state.", "Without a U, the gap in r²SCAN of a compound with moments on an open d shell can be several times too narrow."]}, "run_times": {"this_property": ["r²SCAN relaxation in a fixed cell, 11 runs (22 atoms, 112 k-points, spin-polarised): from 73 s (2 steps) to 3.1 min (6 steps) on 16 vCPUs (AMD EPYC), summing to 23 min.", "r²SCAN single point with band energies, 3 runs (22 atoms, 112 k-points, bands at 74 k-points, spin-polarised): 49 to 68 s each on 16 vCPUs (AMD EPYC), summing to 3.0 min.", "Together these used 7.0 vCPU-hours."]}}